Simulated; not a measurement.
{"formula": "Ti2Pd2Pt5", "space_group": "C2/m", "property": "relaxed structure and formation energy", "method": {"name": "r²SCAN", "program": "our DFT code", "known_error": "On alloys and other crystals with few anions or none in our tests, it missed measured formation enthalpies by 0.05 eV per atom and volumes by 1.5% on average. Its competing phases and elements may have used any of our builds. Put on one zero, their energies agreed within 0.13 meV per atom in nine of ten, but about one magnetic run in fifty ended in another state."}, "notes": ["A learned potential took the relaxation's first steps, and DFT finished it. No distortion of lower symmetry was looked for, except any that an order of spins or orbitals brings, so the crystal may be unstable against one.", "The values with spin–orbit coupling rest on a further run, with no atom moved. All the others leave it out. In our tests on six compounds, our DFT code and VASP differed by 0.01 eV per atom on average in the coupling's effect on the formation energy.", "The hull is built from a list of measured and predicted phases of these elements, in the same method. Most of those were relaxed by a learned potential and then loosely by DFT, which in a few left the potential's cell as it was.", "In our tests the cohesive energies of 22 transition metals missed by 0.4 eV per atom on average, and a compound carries its elements' errors in proportion.", "The states at the Fermi level are averaged over about 0.1 eV.", "A label such as Pt1 counts that element's sites, in the structure's order.", "The formation energy is relative to ω-Ti (lower in r²SCAN than its usual form), fcc Pd (ferromagnetic in r²SCAN, unlike the real metal; the moments lower that metal by about 10 meV per Pd atom) and fcc Pt.", "Our list of phases has no other structure of this formula, so none was compared."], "values": {"formation_energy_eV_per_atom": -0.712, "energy_above_hull_meV_per_atom": 84, "cohesive_energy_eV_per_atom": 5.82, "band_gap_eV": 0.0, "states_at_fermi_level_per_eV_per_atom": 0.6, "unenhanced_sommerfeld_coefficient_mJ_per_K2_per_mol_of_atoms": 1.43, "density_g_per_cm3": 15.69, "volume_Å3_per_atom": 15.09, "magnetic_order": "none", "formation_energy_with_spin_orbit_eV_per_atom": -0.695, "band_gap_with_spin_orbit_eV": 0.0, "states_at_fermi_level_with_spin_orbit_per_eV_per_atom": 0.64, "dimensions_of_bonding": 3, "is_polar": false, "nearest_neighbours_Å": {"Ti–Pt": 2.67, "Ti–Pd": 2.71, "Pt–Pt": 2.73}, "neighbours": {"Ti": "8 Pt at 2.67 to 2.84 Å, 3 Pd (2 at 2.71 and 1 at 2.86 Å) and 1 Ti at 2.94 Å [cuboctahedron]", "Pd": "3 Ti (2 at 2.71 and 1 at 2.86 Å) and 9 Pt at 2.74 to 2.86 Å [cuboctahedron]", "Pt1": "2 Ti at 2.74 Å, 4 Pd at 2.74 Å and 6 Pt (4 at 2.76 and 2 at 2.88 Å) [cuboctahedron]", "Pt2": "4 Pt (1 at 2.73, 1 at 2.74 and 2 at 2.82 Å), 5 Ti (2 at 2.75, 2 at 2.79 and 1 at 2.84 Å) and 3 Pd (2 at 2.78 and 1 at 2.81 Å) [cuboctahedron]", "Pt3": "2 Ti at 2.67 Å, 6 Pt at 2.74 to 2.88 Å and 4 Pd (1 at 2.75, 2 at 2.77 and 1 at 2.86 Å) [cuboctahedron]"}, "shortest_distances_of_other_pairs_Å": {"Pd–Pd": 3.82}, "lowest_mixture_of_other_formulas": [{"formula": "TiPt3", "space_group": "P-3m1", "share_of_atoms": 0.681, "formation_energy_eV_per_atom": -0.921, "structure_is_from": "the Materials Project"}, {"formula": "TiPd8", "space_group": "I4/mmm", "share_of_atoms": 0.2, "formation_energy_eV_per_atom": -0.357, "structure_is_by_analogy": true}, {"formula": "Ti2Pd3Pt3", "space_group": "P6_3/mmc", "share_of_atoms": 0.118, "formation_energy_eV_per_atom": -0.826, "structure_is_from": "our own calculations"}], "energy_above_that_mixture_meV_per_atom": 84}, "structure": {"cell": {"a": 8.941, "b": 3.819, "c": 8.411, "beta": 108.91}, "sites": [["Ti", "4i", 0.003, 0, 0.3262], ["Pd", "4i", 0.3344, 0, 0.7788], ["Pt", "2a", 0, 0, 0], ["Pt", "4i", 0.3389, 0, 0.4458], ["Pt", "4i", 0.3407, 0, 0.1206]], "relaxed_in": "r²SCAN", "before_relaxation": {"source": "a calculated one from the Alexandria database", "space_group": "C2/m", "cell": {"a": 8.98, "b": 3.86, "c": 8.461, "beta": 108.77}, "sites": [["Ti", "4i", 0.0022, 0, 0.326], ["Pd", "4i", 0.3344, 0, 0.7782], ["Pt", "2a", 0, 0, 0], ["Pt", "4i", 0.339, 0, 0.4459], ["Pt", "4i", 0.3403, 0, 0.1205]]}}, "notes_on_the_results": {"notes": ["No lower state came from starting with parallel or opposed spins."]}, "run_times": {"relaxation_and_ground_state": ["The learned potential PET-MAD, first guess at the structure, which DFT may not use (9 atoms): 12 s on 4 vCPUs (AMD EPYC).", "Our DFT code, r²SCAN single point, 10 runs (9 atoms): from 11 s (72 k-points, spin-polarised) to 56 s (240 k-points, spin-polarised, light settings) on 4 vCPUs (Intel Xeon), summing to 4.7 min.", "Our DFT code, r²SCAN single point, 5 runs: from 9 s to 30 s (both of those: 18 atoms, 120 k-points, spin-polarised, light settings) on 16 vCPUs, summing to 73 s.", "Our DFT code, r²SCAN relaxation, 2 runs (9 atoms): 12 s (675 k-points, 3 steps) and 17 s (288 k-points, 6 steps) on 16 vCPUs.", "Our DFT code, r²SCAN single point with band energies (9 atoms, 320 k-points, bands at 482 k-points): 11 s on 16 vCPUs (AMD EPYC).", "Our DFT code, r²SCAN single point with density of states (9 atoms, 144 k-points, 1,152-point k-mesh for the density of states): 9 s on 16 vCPUs (AMD EPYC).", "Our DFT code, r²SCAN+SOC single point with density of states (9 atoms, 144 k-points, 1,152-point k-mesh for the density of states): 57 s on 16 vCPUs (Intel Xeon).", "Together these used 67 vCPU-minutes."]}}